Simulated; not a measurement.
{"formula": "CaHf(PO4)2", "space_group": "P-3m1", "property": "relaxed structure and formation energy", "method": {"name": "r²SCAN", "program": "dft", "known_error": "On oxides and halides in our tests, it missed measured formation enthalpies by 0.07 eV per atom and volumes by 1% on average. Its competing phases and elements may have used any of our builds. Put on one zero, their energies agreed within 0.13 meV per atom in nine of ten, but about one magnetic run in fifty ended in another state."}, "notes": ["A learned potential took the relaxation's first steps, and DFT finished it. No distortion of lower symmetry was looked for, except any that an order of spins or orbitals brings, so the crystal may be unstable against one.", "The values with spin–orbit coupling rest on a further run, with no atom moved. All the others leave it out.", "The hull is built from a list of measured and predicted phases of these elements, in the same method. Most of those were relaxed by a learned potential and then loosely by DFT, which in a few left the potential's cell as it was.", "In our tests the cohesive energies of 22 transition metals missed by 0.4 eV per atom on average, and a compound carries its elements' errors in proportion.", "A label such as O1 counts that element's sites, in the structure's order.", "The formation energy is relative to fcc Ca, hcp Hf, black P (measured enthalpies usually start from red P or else from white P, which lies higher) and O₂ molecules.", "The gap in r²SCAN is typically 20 to 30% too narrow, by our tests."], "values": {"formation_energy_eV_per_atom": -3.009, "energy_above_hull_meV_per_atom": 76, "cohesive_energy_eV_per_atom": 6.17, "band_gap_eV": 4.62, "gap_is_direct": false, "least_direct_gap_eV": 4.71, "density_g_per_cm3": 4.32, "volume_Å3_per_atom": 13.08, "magnetic_order": "none", "formation_energy_with_spin_orbit_eV_per_atom": -3.008, "band_gap_with_spin_orbit_eV": 4.61, "least_direct_gap_with_spin_orbit_eV": 4.67, "dimensions_of_bonding": 3, "is_polar": false, "nearest_neighbours_Å": {"P–O": 1.49, "Hf–O": 2.05, "Ca–O": 2.56}, "neighbours": {"Ca": "12 O (6 at 2.56 and 6 at 3.00 Å)", "Hf": "6 O at 2.05 Å [HfO₆ octahedron, angles 83 to 97°]", "P": "4 O (1 at 1.49 and 3 at 1.55 Å)", "O1": "1 P at 1.49 Å and 3 Ca at 3.00 Å", "O2": "1 P at 1.55 Å, 1 Hf at 2.05 Å (P–O–Hf 161°) and 1 Ca at 2.56 Å"}, "shortest_distances_of_other_pairs_Å": {"Ca–P": 3.34, "Ca–Hf": 3.35}, "lowest_mixture_of_other_formulas": [{"formula": "CaHf4(PO4)6", "space_group": "R-3", "share_of_atoms": 0.729, "formation_energy_eV_per_atom": -3.05, "structure_is_by_analogy": true}, {"formula": "Ca3(PO4)2", "space_group": "R3", "share_of_atoms": 0.271, "formation_energy_eV_per_atom": -3.138, "structure_is_from": "the Materials Project"}], "energy_above_that_mixture_meV_per_atom": 65}, "structure": {"cell": {"a": 5.203, "c": 6.696}, "sites": [["Ca", "1a", 0, 0, 0], ["Hf", "1b", 0, 0, 0.5], ["P", "2d", "1/3", "2/3", 0.2178], ["O", "2d", "1/3", "2/3", -0.0054], ["O", "6i", 0.1735, 0.8265, 0.3024]], "relaxed_in": "r²SCAN", "before_relaxation": {"source": "a calculated one from the Alexandria database", "space_group": "P-3m1", "cell": {"a": 5.244, "c": 6.797}, "sites": [["Ca", "1a", 0, 0, 0], ["Hf", "1b", 0, 0, 0.5], ["P", "2d", "1/3", "2/3", 0.2221], ["O", "2d", "1/3", "2/3", 0.0005], ["O", "6i", 0.1733, 0.8267, 0.3058]]}}, "notes_on_the_results": {"notes": ["Through its 12 O, Ca shares faces with 2 Hf, and edges with 6 Ca and 6 P. Through its 6 O, Hf shares faces with 2 Ca, and corners with 6 P. Through its 4 O, P shares edges with 3 Ca, and corners with 3 Hf.", "The crystal lies 76 meV per atom above another structure of this formula, one built by analogy with a form of CaZrP₂O₈, in space group Pnma. That structure has a formation energy of −3.085 eV per atom and 12.6 Å³ per atom, and is listed with 48 atoms in its primitive cell. On its own mesh of k-points, that structure's gap is 5.9 eV in r²SCAN.", "No moments survive from a start with parallel spins.", "The band gap is indirect, from K to Γ. The least direct gap lies at Γ."]}, "run_times": {"relaxation_and_ground_state": ["The learned potential PET-MAD, first guess at the structure, which DFT may not use (12 atoms): 16 s on 4 vCPUs (AMD EPYC).", "r²SCAN single point, 3 runs (12 atoms): from 5 s (36 k-points) to 10 s (288 k-points) on 4 vCPUs (AMD EPYC), summing to 24 s.", "r²SCAN relaxation (12 atoms, 72 k-points, 4 steps): 10 s on 4 vCPUs (AMD EPYC).", "r²SCAN single point with band energies, 2 runs (12 atoms, 72 k-points): 8 s (bands at 16 k-points) and 18 s (bands at 61 k-points) on 4 vCPUs (AMD EPYC).", "r²SCAN+SOC single point with band energies (12 atoms, 36 k-points, bands at 10 k-points): 11 s on 4 vCPUs (AMD EPYC).", "Together these used 5.8 vCPU-minutes."]}}